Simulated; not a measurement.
{"formula": "FrEuO2", "space_group": "P6_3/mmc", "property": "Bader charges", "method": {"name": "r²SCAN, with Bader's analysis of the density", "program": "our DFT code", "known_error": "In our tests on over 100 crystals, our DFT code's and VASP's mean charges of an element differed by 0.01 e in the median, and by about 0.3 e at most, in perchlorates, where our DFT code's match a calculation with all the electrons."}, "notes": ["A Bader charge is not an oxidation state: in a salt it's usually smaller, and in an alloy it also counts how the atoms share the space.", "Our own script averages the atoms' charges, and gives any maximum of the density on a bond between two like atoms of a non-metal or metalloid to those atoms.", "The values leave out spin–orbit coupling.", "The remaining notes are on the crystal's structure and ground state.", "Nearly all the compounds of Fr from which the hull is built are copies of like elements' compounds, so a missing competing phase is likelier than usual.", "r²SCAN puts Eu's filled 4f levels too high, which narrows the gap of a compound of divalent Eu or closes it, and its volume can be 5% too small. It also binds trivalent Eu too weakly, by about 0.6 eV for each Eu atom beyond its usual error, in our test against measurement.", "Beside the open 4f shell of trivalent Ce, Eu or Yb, the gap in r²SCAN usually opens at the 4f levels, and was 4 to 8 times too narrow in our tests on five oxides.", "r²SCAN can choose the wrong magnetic order, or give one to a crystal that really has none."], "caution": "The crystal's structure or ground state is in some doubt; see the notes after the results.", "structure": {"cell": {"a": 3.665, "c": 13.828}, "sites": [["Fr", "2c", "1/3", "2/3", 0.25], ["Eu", "2a", 0, 0, 0], ["O", "4f", "1/3", "2/3", 0.5806]], "relaxed_in": "r²SCAN", "starting_structure": "a guess, made by putting other elements into another crystal's structure, with its cell estimated from like compounds, by learned potentials and a fit to DFT's volumes"}, "values": {"mean_charges_e": {"Fr": 0.79, "Eu": 1.99, "O": -1.39}, "mean_basin_volumes_Å3": {"Fr": 32.1, "Eu": 16.2, "O": 16.1}}, "ground_state": {"method": "r²SCAN", "program": "our DFT code", "energy_above_hull_meV_per_atom": 0, "magnetic_order": "ferromagnetic", "kind_of_order_is_decided_in_this_method": false}, "notes_on_the_results": {"notes": ["The remaining notes are on the crystal's structure and ground state.", "Its Eu has a moment of about 6 μB, which marks it as trivalent, or nearly so. The real trivalent ion has no moment in its ground state, since its orbital moment, which is left out here, cancels its spin. r²SCAN also puts its one empty majority-spin 4f level at or just above the Fermi level, which closes any real gap or makes it far too narrow.", "The magnetic order is undecided, since the lowest states are too close to rank with confidence."]}, "run_times": {"this_property": ["Our DFT code, r²SCAN single point with Bader charges (8 atoms, 400 k-points, spin-polarised): 2.0 min on 4 vCPUs (Intel Xeon)."]}}